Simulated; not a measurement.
{"formula": "SrLa2O4", "space_group": "Fd-3m", "property": "point defect", "of": {"defect": "La on Sr's site"}, "method": {"name": "HSE06 supercell at one k-point, with the atoms held where r²SCAN left them after a search in PBEsol, and corrected for its size", "program": "VASP 6.6.1, with our DFT code for the band gap and the permittivities, and pydefect 0.10.1 for the correction"}, "notes": ["Charges from +1 to −1 were calculated, in a supercell of 56 atoms whose images lie 10.3 Å apart. There, at one mean-value k-point, away from Γ, VASP relaxed ten defect structures with PBEsol, and then, with r²SCAN, the best at each charge that the defect held. A relaxation stops, often at its first step in the second functional, once it is predicted to gain under 4 meV more in the first or 8 meV in the second, and that gain is counted. One that runs out of steps may have up to 50 meV left. The size correction (after Kumagai and Oba) uses a static permittivity of 16.8.", "Only the nearest neighbours are listed, so longer bonds may be left out.", "The remaining notes are on the crystal's structure and ground state.", "The gap in r²SCAN is typically 20 to 30% too narrow, by our tests."], "caution": "Some of these results are doubtful; see the notes after them.", "structure": {"origin_choice": 2, "cell": {"a": 10.321}, "sites": [["Sr", "8a", 0.125, 0.125, 0.125], ["La", "16d", 0.5, 0.5, 0.5], ["O", "32e", 0.264, 0.264, 0.264]], "relaxed_in": "r²SCAN", "starting_structure": "a calculated one from the Materials Project"}, "values": {"host_band_gap_eV": 5.14, "stable_charges": null, "transition_levels": [{"charges": "+1/0", "above_valence_band_eV": null, "below_conduction_band_eV": null}]}, "ground_state": {"method": "r²SCAN", "program": "our DFT code", "energy_above_hull_meV_per_atom": 72, "magnetic_order": "none"}, "notes_on_the_results": {"notes": ["VASP then ran HSE06 on two of the defect's structures and on the perfect cell, with the atoms held. Those are the states that were stable in r²SCAN or might become so, with any other spin that lay lowest in PBEsol but that neither of the two could hold, and the hybrid hasn't tested any other charge. The valence-band top is the perfect cell's highest level, moved by r²SCAN's step from its k-point to the true top, and the gap of 5.1 eV is HSE06's by our DFT code.", "The study in r²SCAN has these doubts. At a charge of 0 the electron settles on La, whose empty 4f levels r²SCAN puts too low, so that charge's energy and levels aren't settled. The hybrid ran only on its structures, so a level beside a charge of 0 isn't settled here either.", "As the Fermi level rises through the gap, the defect's charge seems to go from +1 to 0. (+1/0) isn't settled: at a charge of 0, the study in r²SCAN, with self-interaction taken out, traps its electron, and the hybrid binds it less than that study does, and by under 0.6 eV if at all, on a structure from that study. It isn't known whether the defect can turn negative.", "Counting from the valence-band top, the study from r²SCAN's energies, in the same gap, has (+1/0) at 4.45 eV. That study's energy at a charge of 0 isn't plain r²SCAN's, whose self-interaction tends to spread a carrier. The trapped electron's energy is taken from its orbital, as calculated in the same structure without that carrier. Not all of that study's levels are settled.", "At a charge of +1, it has 4 O at 2.35 Å, where Sr had 4 O at 2.48 Å.", "With self-interaction taken out, the study in r²SCAN traps an electron 0.70 eV from the conduction-band bottom, at a charge of 0. Methods can differ by half an eV or more on such a carrier, even on one structure.", "Where La has a partly filled d or f shell, its levels are less sure, since its structures and spins come from semilocal functionals, and a hybrid too can misplace such a shell. Much of the conduction-band bottom lies on La, whose 4f levels r²SCAN misplaces, so the defect's levels are less sure than usual. At a charge of −1 the extra electrons spread widely from each of the search's usual starting structures that settled in PBEsol, whose conduction band lies too low. So three distorted starting structures were relaxed again at a k-point where that band lies 0.56 eV higher. The lowest structure that kept those electrons localised was relaxed in r²SCAN at the usual k-point, and kept them there too.", "These further numbers aren't settled. A state at a charge of 0 isn't counted, since a carrier is bound less than in r²SCAN with its self-interaction taken out. If it is counted, then by HSE06's own states, at +1 and 0, (+1/0) lies 0.10 eV inside the conduction band.", "No starting structure put a second electron into the first one's distortion, so a state with two may lie lower than any here, which would deepen its level or add one.", "HSE06 often makes so wide a gap too narrow, by a few tenths of an eV or, in the widest, by over 2 eV, so levels may lie further from one edge or both than is given, and one just inside the true gap may be missed.", "The remaining notes are on the crystal's structure and ground state.", "Another structure of this formula, one from the Materials Project in space group Pnma, lies 30 meV per atom below the crystal."], "on_the_method": {"known_error": "This sort of defect wasn't checked systematically, but donors' levels deeper than 0.1 eV were 0.3 eV from measured ones on average, and anion vacancies' 0.5 eV."}}, "run_times": {"this_property": ["Our DFT code, r²SCAN single point (14 atoms, 4×4×4 k-mesh): 8 s on 4 vCPUs (AMD EPYC).", "Our DFT code, HSE06 single point with band energies (14 atoms, 3×3×3 k-mesh, bands at 2 k-points): 36 s on 16 vCPUs (AMD EPYC).", "Our DFT code, r²SCAN single point with band energies (14 atoms, 4×4×4 k-mesh, bands at 4 k-points): 10 s on 4 vCPUs (AMD EPYC).", "Our DFT code, r²SCAN DFPT Γ-point phonons, permittivity and Born charges with their ground state (14 atoms, 4×4×4 k-mesh, further k-points of its own for the field's response): 31 s on 16 vCPUs (AMD EPYC).", "pydefect, finite-size charge corrections, 18 runs: 2 to 5 s each on 4 vCPUs (AMD EPYC), summing to 55 s.", "Its runs, timed or not, include those on the perfect crystal, and the semilocal search for the defect's structures."]}}